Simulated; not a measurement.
{"formula": "TaRu5", "space_group": "Cmmm", "property": "electric field gradients and quadrupole couplings", "method": {"name": "r²SCAN", "program": "dft", "known_error": "In our tests on 74 crystals, 83 quadrupole couplings of various elements lay typically 10% from the measured ones, and within 25% four times in five, though small ones can be far off."}, "notes": ["The gradients are for atoms at rest. Vzz is the tensor's principal value of largest size. A coupling is the size of eQVzz/h, for the isotope's tabulated quadrupole moment Q (Stone, IAEA, INDC(NDS)-0833, 2021). A site's number counts its element's sites in the structure's order.", "Spin–orbit coupling is left out, which can move the gradients at and beside Ta. In our tests it moved some heavy elements' by next to nothing, and Bi's in Bi₂Se₃ by over half."], "caution": "Some of these results are doubtful; see the notes after them.", "values": {"sites": {"Ta": {"Vzz_1e21_V_per_m2": -5.06, "asymmetry": 0.18, "isotope": "181Ta", "quadrupole_coupling_size_MHz": 388, "highest_NQR_line_MHz": 82.8}, "Ru1": {"Vzz_1e21_V_per_m2": -4.39, "asymmetry": 0.1, "Vzz_axis": "along b", "isotope": "101Ru", "quadrupole_coupling_size_MHz": 48.8, "highest_NQR_line_MHz": 14.6}, "Ru2": {"Vzz_1e21_V_per_m2": -2.22, "asymmetry": 0.33, "Vzz_axis": "along b", "isotope": "101Ru", "quadrupole_coupling_size_MHz": 24.7, "highest_NQR_line_MHz": 7.26}, "Ru3": {"Vzz_1e21_V_per_m2": -0.81, "asymmetry": 0.21, "Vzz_axis": "along a", "isotope": "101Ru", "quadrupole_coupling_size_MHz": 8.96, "highest_NQR_line_MHz": 2.66}}}, "structure": {"cell": {"a": 3.827, "b": 11.747, "c": 3.807}, "sites": [["Ta", "2a", 0, 0, 0], ["Ru", "2c", 0.5, 0, 0.5], ["Ru", "4i", 0, 0.3251, 0], ["Ru", "4j", 0, 0.173, 0.5]], "relaxed_in": "r²SCAN", "starting_structure": "a calculated one from the Alexandria database"}, "ground_state": {"method": "r²SCAN", "program": "dft", "energy_above_hull_meV_per_atom": 82, "magnetic_order": "none"}, "notes_on_the_results": {"notes": ["By Löwdin's projections, Ru1's d orbitals hold 7.29 electrons, and dxy + dx²−y² − (dxz + dyz)/2 − dz² is +0.06, with z along the axis of Vzz; Ru2's d orbitals hold 7.20 electrons, and dxy + dx²−y² − (dxz + dyz)/2 − dz² is −0.07, with z along the axis of Vzz; Ru3's d orbitals hold 7.21 electrons, and dxy + dx²−y² − (dxz + dyz)/2 − dz² is +0.02, with z along the axis of Vzz. These counts move charge from anions to cations, so they compare only between sites with like neighbours, and to about 0.03 electron. A positive imbalance makes Vzz more positive, but uneven p orbitals, which aren't counted, often outweigh it.", "At Ta, a coarser mesh of k-points may change the gradient by up to a quarter, or by 0.04 × 10²¹ V/m² where it is small.", "The remaining notes are on the crystal's structure and ground state.", "Another structure of this formula, one from Alexandria in space group P-62m, lies 7 meV per atom below the crystal."]}, "run_times": {"this_property": ["r²SCAN single point with electric field gradients (6 atoms, 4,500 k-points): 21 s on 16 vCPUs (Intel Xeon).", "r²SCAN single point with electric field gradients (6 atoms, 2,112 k-points): 58 s on 4 vCPUs (Intel Xeon).", "r²SCAN single point (6 atoms, 972 k-points): 52 s on 4 vCPUs (Intel Xeon).", "Together these used 13 vCPU-minutes."]}}